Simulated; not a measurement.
{"formula": "K3CeSb2Te6", "space_group": "C2/m", "property": "Bader charges", "method": {"name": "r²SCAN+rVV10, with Bader's analysis of the density", "program": "our DFT code", "known_error": "In our tests on over 100 crystals, our DFT code's and VASP's mean charges of an element differed by 0.01 e in the median, and by about 0.3 e at most, in perchlorates, where our DFT code's match a calculation with all the electrons."}, "notes": ["A Bader charge is not an oxidation state: in a salt it's usually smaller, and in an alloy it also counts how the atoms share the space.", "Our own script averages the atoms' charges, and gives any maximum of the density on a bond between two like atoms of a non-metal or metalloid to those atoms.", "The values leave out spin–orbit coupling.", "The remaining notes are on the crystal's structure and ground state.", "r²SCAN leaves the 4f electron of trivalent Ce at the Fermi level, which can make an insulator a metal. A partly filled 4f shell has several states in r²SCAN, and a calculation can end in one that is up to 0.1 eV per atom above the lowest.", "With spin–orbit coupling a gap in r²SCAN+rVV10 is usually too narrow, so it needn't be nearer the real one than the gap without.", "r²SCAN+rVV10 can choose the wrong magnetic order, or give one to a crystal that really has none."], "caution": "Some of these results are doubtful; see the notes after them.", "values": {"mean_charges_e": null}, "structure": {"cell": {"a": 7.846, "b": 13.594, "c": 8.527, "beta": 107.91}, "sites": [["K", "2a", 0, 0, 0], ["K", "4g", 0, 0.3357, 0], ["Ce", "2d", 0, 0.5, 0.5], ["Sb", "4h", 0, 0.1672, 0.5], ["Te", "4i", 0.2266, 0, 0.7113], ["Te", "8j", 0.2428, 0.328, 0.712]], "relaxed_in": "r²SCAN+rVV10", "starting_structure": "a calculated one from the Alexandria database"}, "ground_state": {"method": "r²SCAN+rVV10", "program": "our DFT code", "energy_above_hull_meV_per_atom": 8, "magnetic_order": "ferromagnetic", "kind_of_order_is_decided_in_this_method": false}, "notes_on_the_results": {"notes": ["A run for this analysis departs from the ground state's: a moment differs by 2.10 μB. So one of the two isn't converged, or they are in different states. For that reason its figures, which follow, don't count as the crystal's values.", "Bader charges, in e, as each element's mean: K +0.79, Ce +1.70, Sb +0.75 and Te −0.93.", "The atoms' regions have mean volumes, in Å³, of: K 22.7, Ce 23.1, Sb 25.4 and Te 48.4.", "The remaining notes are on the crystal's structure and ground state.", "The magnetic order is undecided, since the lowest states are too close to rank with confidence.", "The magnetic order is in doubt, since the runs that ranked the orders may have filled the orbitals differently.", "Beside the open 4f shell of trivalent Ce, the gap in r²SCAN+rVV10 usually opens at the 4f levels, and one of this size was typically a third of HSE06's in our tests."]}, "run_times": {"this_property": ["Our DFT code, r²SCAN+rVV10 single point with Bader charges (12 atoms, 100 k-points, spin-polarised): 61 s on 16 vCPUs (Intel Xeon)."]}}